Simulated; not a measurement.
{"formula": "Rb3Tl2I5", "space_group": "C2/m", "property": "point defect", "of": {"defect": "Ba on Rb's site", "site": ["Rb", "4i", 0.2038, 0, 0.7958]}, "method": {"name": "HSE06 supercell at one k-point, with the atoms held where r²SCAN+rVV10 left them after a search in PBEsol, and corrected for its size", "program": "VASP 6.6.1, with our DFT code for the band gap and the permittivities, and pydefect 0.10.1 for the correction"}, "notes": ["Charges from +1 to −1 were calculated, in a supercell of 50 atoms whose images lie 12.4 Å apart. There, at one mean-value k-point, away from Γ, VASP relaxed eleven defect structures with PBEsol, and then, with r²SCAN+rVV10, the best at each charge that the defect held. A relaxation stops, often at its first step in the second functional, once it is predicted to gain under 4 meV more in the first or 8 meV in the second, and that gain is counted. One that runs out of steps may have up to 50 meV left. The size correction (after Kumagai and Oba) uses a static permittivity of 6.9 to 8.9 by axis. Of two sites it is on the one that is lowest at a charge of +1, by 0.03 eV in PBEsol. Its other charges were started only there, and on another site its levels may differ.", "Only the nearest neighbours are listed, so longer bonds may be left out.", "In such a compound of Tl, HSE06's gap may be too wide as well as too narrow, and the levels' depths err with it.", "The remaining notes are on the crystal's structure and ground state.", "Without spin–orbit coupling, the gap in r²SCAN+rVV10 of a halide of Tl or Pb is typically about 10% too narrow.", "With spin–orbit coupling a gap in r²SCAN+rVV10 is usually too narrow, so it needn't be nearer the real one than the gap without."], "caution": "Some of these results are doubtful; see the notes after them.", "values": {"host_band_gap_eV": 3.81, "stable_charges": [1, 0], "further_charges_may_be_stable": true, "transition_levels": [{"charges": "+1/0", "above_valence_band_eV": null, "below_conduction_band_eV": null}]}, "structure": {"cell": {"a": 16.777, "b": 5.072, "c": 12.377, "beta": 119.38}, "sites": [["Rb", "2a", 0, 0, 0], ["Rb", "4i", 0.2038, 0, 0.7958], ["Tl", "4i", 0.4021, 0, 0.5961], ["I", "2c", 0, 0, 0.5], ["I", "4i", 0.1962, 0, 0.3111], ["I", "4i", 0.402, 0, 0.1075]], "relaxed_in": "r²SCAN+rVV10", "starting_structure": "a calculated one from the Alexandria database"}, "ground_state": {"method": "r²SCAN+rVV10", "program": "our DFT code", "energy_above_hull_meV_per_atom": 13, "magnetic_order": "none"}, "notes_on_the_results": {"notes": ["VASP then ran HSE06 on two of the defect's structures and on the perfect cell, with the atoms held. Those are the states that were stable in r²SCAN or might become so, and the hybrid hasn't tested any other charge. The valence-band top is the perfect cell's highest level, moved by r²SCAN's step from its k-point to the true top, and the gap of 3.8 eV is HSE06's by our DFT code. These values leave out spin–orbit coupling, which narrows the ground state's gap by 0.44 eV.", "As the Fermi level rises through the gap, the defect's charge goes from +1 to 0. (+1/0) isn't settled: at a charge of 0, the study in r²SCAN, with self-interaction taken out, traps its electron, and the hybrid binds it less than that study does, and by under 0.6 eV if at all, on a structure from that study. It isn't known whether the defect can turn negative.", "Counting from the valence-band top, the study from r²SCAN+rVV10's energies, in the same gap, has (+1/0) at 3.14 eV. That study's energy at a charge of 0 isn't plain r²SCAN's, whose self-interaction tends to spread a carrier. The trapped electron's energy is taken from its orbital, as calculated in the same structure without that carrier.", "At a charge of +1, it has 6 I at 3.44 to 3.50 Å, where Rb had 6 I at 3.58 to 3.65 Å.", "With self-interaction taken out, the study in r²SCAN traps an electron 0.66 eV from the conduction-band bottom, at a charge of 0. Methods can differ by half an eV or more on such a carrier, even on one structure.", "At a charge of −1 the extra electrons spread widely from each of the search's usual starting structures that settled in PBEsol, whose conduction band lies too low. So four distorted starting structures were relaxed again at a k-point where that band lies 0.14 eV higher. None gave a settled structure with those electrons localised in the gap. A DX centre isn't ruled out.", "These further numbers aren't settled. A state at a charge of 0 isn't counted, since a carrier is bound less than in r²SCAN with its self-interaction taken out. If it is counted, then by HSE06's own states, at +1 and 0, (+1/0) lies 0.23 eV below the conduction-band bottom.", "No starting structure put a second electron into the first one's distortion, so a state with two may lie lower than any here, which would deepen its level or add one."], "on_the_method": {"known_error": "Twenty donors' levels were 0.13 eV from measured ones on average, but the eight deeper than 0.1 eV were 0.3 off and the worst 1.2."}}, "run_times": {"this_property": ["Our DFT code, r²SCAN single point, 2 runs (10 atoms): 10 s (20 k-points) and 22 s (108 k-points) on 4 vCPUs (Intel Xeon).", "Our DFT code, r²SCAN single point with band energies (10 atoms, 20 k-points, bands at 62 k-points): 12 s on 16 vCPUs (Intel Xeon).", "Our DFT code, r²SCAN single point with band energies, 2 runs (10 atoms): 16 s (54 k-points, bands at 4 k-points) and 44 s (20 k-points, bands at 44 k-points) on 4 vCPUs (Intel Xeon).", "Our DFT code, HSE06 single point with band energies (10 atoms, 16 k-points, bands at 4 k-points): 77 s on 16 vCPUs (AMD EPYC).", "Our DFT code, r²SCAN DFPT Γ-point phonons, permittivity and Born charges with their ground state (10 atoms, 20 k-points, further k-points of its own for the field's response): 71 s on 16 vCPUs (Intel Xeon).", "pydefect, finite-size charge corrections, 14 runs: 1 to 4 s each on 4 vCPUs, summing to 31 s.", "Its runs, timed or not, include those on the perfect crystal, and the semilocal search for the defect's structures."]}}